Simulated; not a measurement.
{"formula": "Rb2Mg3SiAs4", "space_group": "C222", "property": "band gap", "method": {"name": "HSE06, without phonons or spin–orbit coupling, but for the values that name the coupling", "program": "dft", "known_error": "In our tests on 150 semiconductors to which it gave 1 to 4 eV, HSE06 missed the measured gap by 0.3 eV on average, and was up to about 1 eV too narrow in ionic ones."}, "notes": ["HSE06's band edges were sought on its k-mesh, at points where the ground state's bands lie at or near their edges, and where its own levels pointed to a narrower gap. So a place that symmetry doesn't fix is usually taken from those bands, and is only rough.", "Coordinates of k are in the reciprocal axes of the conventional cell."], "structure": {"cell": {"a": 6.068, "b": 14.427, "c": 6.06}, "sites": [["Rb", "4k", 0.25, 0.25, 0.2513], ["Mg", "2a", 0, 0, 0], ["Mg", "2b", 0, 0.5, 0], ["Mg", "2c", 0.5, 0, 0.5], ["Si", "2d", 0, 0, 0.5], ["As", "8l", 0.2268, 0.1017, 0.7268]], "relaxed_in": "r²SCAN+rVV10", "starting_structure": "a calculated one, made by putting other elements into a structure from the Materials Project or the Crystallography Open Database and relaxing it with the learned potential PET-OMat"}, "values": {"band_gap_eV": 1.69, "gap_type": "indirect", "valence_top_at": "zone-boundary point k = (0, 0, 0.5)", "conduction_bottom_at": "near k = (0.52, 0.08, 0.5)", "least_direct_gap_eV": 1.97, "least_direct_gap_at": "Γ", "band_gap_with_spin_orbit_eV": 1.68}, "ground_state": {"method": "r²SCAN+rVV10", "program": "dft", "energy_above_hull_meV_per_atom": 0, "band_gap_eV": 1.35, "magnetic_order": "none"}, "notes_on_the_results": {"notes": ["The gap with spin–orbit coupling is HSE06's, less the 0.01 eV that the coupling takes from the gap in r²SCAN on this structure."]}, "run_times": {"this_property": ["HSE06 single point with band energies (10 atoms, 75 k-points, bands at 8 k-points): 20 s on 16 vCPUs (AMD EPYC).", "r²SCAN single point, 2 runs (10 atoms): 11 s (36 k-points) and 21 s (144 k-points) on 4 vCPUs (Intel Xeon).", "r²SCAN single point with band energies, 3 runs (10 atoms, 36 k-points): from 19 s (bands at 10 k-points) to 33 s (bands at 64 k-points) on 4 vCPUs (Intel Xeon), summing to 77 s.", "r²SCAN+SOC single point with band energies (10 atoms, 36 k-points, with a search for the band edges over many further k-points): 27 s on 16 vCPUs (AMD EPYC).", "Together these used 20 vCPU-minutes.", "Of these, the runs added for a study of the band edges with spin–orbit coupling (methods run: r²SCAN, r²SCAN+SOC) used 14 vCPU-minutes.", "A calculation may also rest on runs that weren't added for it."]}}